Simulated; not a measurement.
{"formula": "Mg12ZnGa3", "space_group": "P4/mmm", "property": "electric field gradients and quadrupole couplings", "method": {"name": "r²SCAN", "program": "dft", "known_error": "In our tests on 74 crystals, 83 quadrupole couplings of various elements lay typically 10% from the measured ones, and within 25% four times in five, though small ones can be far off."}, "caution": "Some of these results are doubtful; see the notes after them.", "structure": {"cell": {"a": 4.307, "c": 17.227}, "sites": [["Mg", "1a", 0, 0, 0], ["Mg", "1b", 0, 0, 0.5], ["Mg", "2g", 0, 0, 0.2498], ["Mg", "4i", 0, 0.5, 0.1247], ["Mg", "4i", 0, 0.5, 0.3749], ["Zn", "1c", 0.5, 0.5, 0], ["Ga", "1d", 0.5, 0.5, 0.5], ["Ga", "2h", 0.5, 0.5, 0.2497]], "relaxed_in": "r²SCAN", "starting_structure": "a calculated one from the Alexandria database"}, "values": {"sites": null}, "ground_state": {"method": "r²SCAN", "program": "dft", "energy_above_hull_meV_per_atom": 46, "magnetic_order": "none"}, "notes_on_the_results": {"notes": ["The gradients are for atoms at rest. Vzz is the tensor's principal value of largest size, in 10²¹ V/m², and η its asymmetry. C_Q is the size of eQVzz/h, for ⁶⁹Ga, which has spin 3/2 and Q = +171 mb (Stone, IAEA, INDC(NDS)-0833, 2021). A site's number counts its element's sites in the structure's order. None is given as a value, since a gradient at Ga didn't settle.", "The gradient at Ga1 didn't settle, since its Vzz of about −0.02 changes by 0.16 on a coarser mesh of k-points.", "The gradient at Ga2 didn't settle, since its Vzz of about +0.60 changes by 0.18 on a coarser mesh of k-points.", "Vzz at other sites: Mg1 −0.31, Mg2 −0.16, Mg3 −0.23, Mg4 −0.19, Mg5 −0.28, Zn −0.31. Vzz at Mg2, Mg3, Mg4 and Zn is unsure, since it changes much with the k-points.", "At another element's site that isn't called unsure, a coarser mesh of k-points may change the gradient by up to a quarter, or by 0.04 × 10²¹ V/m² where it is small."]}, "run_times": {"this_property": ["r²SCAN single point with electric field gradients (16 atoms, 576 k-points): 9 s on 16 vCPUs (AMD EPYC).", "r²SCAN single point with electric field gradients (16 atoms, 256 k-points): 23 s on 4 vCPUs (AMD EPYC).", "Together these used 3.9 vCPU-minutes."]}}